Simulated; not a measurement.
{"formula": "InSbF6", "space_group": "C2/m", "property": "effective masses", "method": {"name": "r²SCAN without spin–orbit coupling or phonons, as the bare bands' conductivity masses, averaged over each edge's carriers at 300 K", "program": "The DFT code and BoltzTraP2 26.3.1", "known_error": "In our tests against HSE06 with spin–orbit coupling, r²SCAN's mean masses were 8% off for the electrons of 12 semiconductors and 13% off for the holes of nine, which were mostly too light."}, "notes": ["A carrier's mass is the harmonic mean over directions.", "The distance to the next band is the least at one k-point, among the states within 0.1 eV of the edge.", "Spin–orbit coupling on its heavy atoms can change the masses markedly.", "Coordinates of k are in the reciprocal axes of the conventional cell.", "The remaining notes are on the crystal's structure and ground state.", "The gap of a halide in r²SCAN is typically 25 to 35% too narrow, by our tests."], "structure": {"cell": {"a": 10.027, "b": 6.043, "c": 5.787, "beta": 125.07}, "sites": [["In", "2a", 0, 0, 0], ["Sb", "2d", 0, 0.5, 0.5], ["F", "4i", 0.243, 0, 0.1372], ["F", "8j", 0.0526, 0.2437, 0.2955]], "relaxed_in": "r²SCAN", "starting_structure": "a calculated one from the Alexandria database"}, "values": {"electron_mass_mₑ": 0.61, "electron_masses_by_direction_mₑ": {"at 19° from c": 0.56, "along b": 0.58, "at 19° from the normal to the bc plane": 0.69}, "electron_density_of_states_mass_mₑ": 0.84, "effective_density_of_conduction_states_at_300_K_per_cm3": 1.9e+19, "conduction_bottom_at": "zone-boundary point k = (1, 0, −0.5)", "distance_to_the_next_conduction_band_eV": 2.18, "hole_mass_mₑ": 1.4, "hole_masses_by_direction_mₑ": {"along b": 0.89, "along c": 1.1, "normal to the bc plane": 6.4}, "hole_density_of_states_mass_mₑ": 4.5, "effective_density_of_valence_states_at_300_K_per_cm3": 2.4e+20, "valence_top_at": "zone-boundary point k = (0.5, 0.5, −0.5)", "distance_to_the_next_valence_band_eV": 2.84}, "ground_state": {"method": "r²SCAN", "program": "dft", "energy_above_hull_meV_per_atom": 97, "magnetic_order": "none"}, "run_times": {"this_property": ["r²SCAN single point with band energies (8 atoms, 4×4×4 k-mesh, bands at 100 k-points): 12 s on 4 vCPUs (AMD EPYC).", "r²SCAN single point with band energies, 4 runs (8 atoms, 4×4×4 k-mesh): from 8 s (bands at 275 k-points) to 11 s (bands at 320 k-points) on 16 vCPUs (AMD EPYC), summing to 35 s.", "BoltzTraP2, band interpolation and Boltzmann transport (8 atoms, 2 bands, 603 irreducible k-points): 7 s on 4 vCPUs (AMD EPYC).", "Together these used 11 vCPU-minutes."]}}